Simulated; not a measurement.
{"formula": "BaAg2GeS4", "space_group": "I-42m", "property": "band gap under pressure", "method": {"name": "r²SCAN, from cells of slightly less and more volume with the shape and atoms relaxed, at 0 K", "program": "dft", "known_error": "In our tests of r²SCAN on nine mostly stiff crystals without moments, the gap's dE/d ln V was on average 1.0 eV from the measured one and its dE/dP 7 meV per GPa, though a soft crystal's error per GPa can be many times that."}, "notes": ["The remaining notes are on the crystal's structure and ground state.", "r²SCAN puts Cu's and Ag's filled d levels too high, so such a compound's gap is typically 0.6 to 1.1 eV too narrow, and can close."], "caution": "Some of these results are doubtful; see the notes after them.", "values": {"gap_slope_with_pressure_meV_per_GPa": -9.7, "gap_slope_with_log_volume_eV": 0.47, "least_direct_gap_slope_with_log_volume_eV": 3.3, "hydrostatic_bulk_modulus_GPa": 48.3}, "structure": {"cell": {"a": 6.829, "c": 8.135}, "sites": [["Ag", "4d", 0, 0.5, 0.25], ["Ba", "2a", 0, 0, 0], ["Ge", "2b", 0, 0, 0.5], ["S", "8i", 0.1889, 0.1889, 0.3447]], "relaxed_in": "r²SCAN", "starting_structure": "a measured one from the Crystallography Open Database"}, "ground_state": {"method": "r²SCAN", "program": "dft", "energy_above_hull_meV_per_atom": 0, "band_gap_eV": 1.04, "magnetic_order": "none"}, "notes_on_the_results": {"notes": ["With 2% less and more volume (steps of 0.02 in ln V), and the shape and atoms relaxed, the pressure changes by +1.01 and −0.92 GPa, which is a bulk modulus of 48.3 GPa. Each 1% of volume changes a by 0.15% and c by 0.71%.", "The r²SCAN gap changes by −9 meV when squeezed and by +10 meV when stretched, so dE/d ln V is 0.47 eV and dE/dP is −9.7 meV per GPa.", "The least direct gap changes by −64 meV when squeezed and by +68 meV when stretched, so its dE/d ln V is 3.30 eV and its dE/dP is −68.3 meV per GPa.", "Its elastic constants didn't settle whether the structure is mechanically stable, and these results are for it with its symmetry kept.", "A slope of under 1 eV in the volume is within the method's error, so even its sign is unsure."]}, "run_times": {"this_property": ["r²SCAN relaxation in a fixed cell, 5 runs (8 atoms, 192 k-points): from 10 s (1 step) to 33 s (3 steps) on 4 vCPUs, summing to 2.0 min.", "r²SCAN single point with band energies, 3 runs (8 atoms, 75 k-points, bands at 37 k-points): 6 to 7 s each on 4 vCPUs (AMD EPYC), summing to 19 s.", "Together these used 9.1 vCPU-minutes."]}}